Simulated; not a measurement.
{"material": "A free film of α-PbO₂-type (Pbcn) SnO2 with (001) faces, 10 layers of cations thick, at its crystal's own lattice, bare", "series": ["A free film of a compound in the phase α-PbO₂-type (Pbcn) with (001) faces, 10 layers of cations thick, at its crystal's own lattice, bare. What changes is the compound.", "A free film of α-PbO₂-type (Pbcn) SnO2 with (001) faces, at its crystal's own lattice, bare. What changes is the thickness."], "method": "Plane-wave PAW DFT in VASP 6.6.1, with static nuclei and a 600 eV cutoff, on a neutral periodic film of Sn20O40 with 14 Å of vacuum and a dipole correction. It was cut from the crystal's r²SCAN+rVV10 structure (indexed on a cell of 4.724, 5.730 and 5.230 Å at 90.0°, 90.0° and 90.0°), with a face of 4.724 × 5.730 Å at 90.0°. Energies are on a 2×3 k-mesh that is shifted off Γ. Levels are on a 4×4 one with Γ, which can miss a band's edge, and so are HSE06's energies, as differences from r²SCAN+rVV10's. One-shot HSE06 is HSE06's energy and levels on r²SCAN+rVV10's orbitals, without self-consistency. There is no vibrational energy, substrate or electrode. The learned potential PET-MAD, with an electrostatic term of ours, relaxed 212 arrangements of a face on 1 cut between the layers of cations, with the inside held, and then 15 whole films. It also relaxed 12 starts made from the forms that like films take at another thickness or strain, in a smaller cell or in a like compound. With steps from PET-MAD, r²SCAN+rVV10 relaxed 4 structures, and this is the lowest that keeps the phase. The others ended +0.08, +0.15 and +0.15 eV from it. No larger cell was searched, and no other phase unless this film or a like one fell into it. Every atom was free, with no symmetry. The other functionals' values are single points on that structure and on its crystal's. By our own marks, a film keeps its phase if at most a twentieth of its middle layers' bonds break, as few are new, and as vectors they lie within 0.35 Å of the crystal's on average. A bond that moves by over 1.2 Å counts as broken.", "known_errors": ["r²SCAN+rVV10's bare surface energies, as means over Wulff shapes, against 17 measured on oxides, nearly all by calorimetry on powders: 28% off on average (our mark is 25%), and 7 are too large in size; the changes between them are 79% off (mark 50%), and 37 of 49 go the right way. This missed our marks. The measurements disagree too: monoclinic ZrO2 has 3.45 J/m² by its heat of solution (Radha et al., 2009), and 1.93 by that of adsorbing water (Drazin and Castro, 2015).", "r²SCAN+rVV10's shifts of the outer atoms, against 18 from diffraction on TiO2, Al2O3, MgO and ZnO: 64% off on average (our mark is 40%), and 12 are too large in size; 16 of 18 have the right sign. This missed our marks.", "The crystals' ionisation energies in HSE06, one-shot or self-consistent, against 9 from photoemission on oxides and GaN: 7% off on average (our mark is 10%), and 3 are too large in size; the changes between them are 71% off (mark 50%), and 24 of 27 go the right way. This missed our marks.", "A search with twice the effort, from another seed, found a lower form, by over 0.02 J/m², in 0 of 40 bare films that keep their phase. The largest gain was 0.00 J/m², or 0% of their mean surface energy.", "The records give the forms so found, but a film with no such start may have missed as much.", "In PBEsol, Quantum ESPRESSO's energies for each area differ from VASP's by 1.1% on average, in 82 of our bare films.", "On average over the 16 of our bare SnO2 films that had both, one-shot HSE06 differs from self-consistent HSE06 by 1.1% in the energy for each area, +0.05 eV (+0.6%) in the ionisation energy and +0.01 eV (+0.5%) in the gap."], "thickness_at_the_crystal's_density_nm": 2.61, "r²SCAN+rVV10_phase": "Of the 60 bonds that its middle has as cut, it has broken 0, and it has made 0 new. As vectors they lie 0.01 Å from the crystal's. The coordination there is 6.0. So it keeps its phase.", "energies": {"about": "The film's energy over that of its crystal, for the area of its two faces, so it's their mean.", "surface_energy_J_per_m2": {"r²SCAN+rVV10": 1.895, "r²SCAN": 1.661, "PBEsol": 1.51, "LDA": 1.771, "one-shot HSE06": 1.555, "spread_as_percent_of_the_main_value": 20}, "the_compound's_usual_phase": "rutile (P4₂/mnm)", "the_film's_energy_over_that_phase's_crystal_meV_per_cation": {"r²SCAN+rVV10": 361.5, "r²SCAN": 330.9, "PBEsol": 297.5, "LDA": 336.0, "one-shot HSE06": 322.2}, "its_own_crystal's_part_of_that_meV_per_cation": {"r²SCAN+rVV10": 41.3, "r²SCAN": 50.4, "PBEsol": 42.4, "LDA": 36.8, "one-shot HSE06": 59.5}}, "r²SCAN+rVV10_stress": {"about": "The film's stress beyond its crystal's, as the mean of its two faces. It's positive where a face would shrink, and x is along the cell's first axis.", "surface_stress_N_per_m": {"xx": 3.03, "yy": 2.7, "xy": 0.0}}, "levels_eV": {"the_top's_vacuum_over_the_bottom's": {"r²SCAN+rVV10": 0.0, "r²SCAN": 0.0, "PBEsol": 0.0, "LDA": 0.0}, "about_the_edges": "Against the vacuum beside each face. The film's own edges are its last filled and first empty levels, wherever in the film they lie. The crystal's edges are those of the bulk, placed by the mean potential at the middle layers' cations, so they leave out surface states and confinement.", "the_film's_own_edges": {"r²SCAN+rVV10": {"top": {"ionisation_energy": 7.54, "electron_affinity": 6.26}, "bottom": {"ionisation_energy": 7.54, "electron_affinity": 6.26}, "gap": 1.27}, "one-shot HSE06": {"top": {"ionisation_energy": 8.39, "electron_affinity": 6.08}, "bottom": {"ionisation_energy": 8.39, "electron_affinity": 6.07}, "gap": 2.31}}, "the_crystal's_edges": {"r²SCAN+rVV10": {"top": {"ionisation_energy": 8.27, "electron_affinity": 6.17}, "bottom": {"ionisation_energy": 8.27, "electron_affinity": 6.17}, "gap": 2.1}, "one-shot HSE06": {"top": {"ionisation_energy": 9.13, "electron_affinity": 5.96}, "bottom": {"ionisation_energy": 9.13, "electron_affinity": 5.96}, "gap": 3.17}}}, "r²SCAN+rVV10_structure": {"about": "Coordinations are Hoppe's effective ones, with their weighted bond lengths. An anion's charge is Bader's, with its hydrogens'. A face's anions are those down to 1.2 Å under its outer layer of cations.", "space_group_within_0.05_A": "P2_1/c", "its_cut_leaves_two_like_faces": true, "the_crystal": {"coordination": 6.0, "bond_A": 2.063, "bader_charge_e": 2.59, "anions": ["8 O on 3 cations at 2.07 Å, -1.30 e"]}, "layers_of_cations_from_the_top": {"coordination": [4.8, 6.0, 6.0, 6.0, 6.0, 6.0, 6.0, 6.0, 6.0, 4.8], "bond_A": [2.041, 2.062, 2.062, 2.065, 2.064, 2.064, 2.065, 2.062, 2.062, 2.041], "bader_charge_e": [2.47, 2.59, 2.59, 2.59, 2.59, 2.59, 2.59, 2.59, 2.59, 2.47]}, "spacings_between_them_A": [2.626, 2.658, 2.608, 2.621, 2.617, 2.621, 2.609, 2.658, 2.626], "their_changes_from_the_crystal's_percent": [0.4, 1.6, -0.2, 0.2, 0.1, 0.2, -0.2, 1.7, 0.4], "each_face's_anions_and_any_foreign_ones_inside": {"top": ["2 O on 2 cations at 1.99 Å, -1.20 e", "2 O on 3 cations at 2.13 Å, -1.26 e"], "bottom": ["2 O on 2 cations at 1.99 Å, -1.20 e", "2 O on 3 cations at 2.13 Å, -1.26 e"]}, "cell_A": [[4.724, 0.0, 0.0], [0.0, 5.73, 0.0], [0.0, 0.0, 39.4]], "fractional_positions": {"O": "0.1878 0.7530 0.8226; 0.3096 0.2531 0.8226; 0.8023 0.1775 0.7816; 0.6951 0.6775 0.7816; 0.2038 0.4331 0.7531; 0.2934 0.9331 0.7531; 0.7878 0.8727 0.7114; 0.7094 0.3727 0.7114; 0.2176 0.1120 0.6883; 0.2796 0.6121 0.6883; 0.7331 0.6032 0.6434; 0.7640 0.1032 0.6434; 0.2298 0.8934 0.6223; 0.2674 0.3934 0.6223; 0.7291 0.3929 0.5769; 0.7681 0.8929 0.5769; 0.2284 0.1070 0.5561; 0.2688 0.6071 0.5561; 0.7678 0.1066 0.5105; 0.7294 0.6066 0.5105; 0.2678 0.3936 0.4896; 0.2293 0.8936 0.4896; 0.7687 0.8932 0.4440; 0.7283 0.3932 0.4440; 0.2289 0.1074 0.4232; 0.2680 0.6074 0.4231; 0.7672 0.1069 0.3778; 0.7296 0.6069 0.3778; 0.2639 0.3971 0.3566; 0.2329 0.8971 0.3566; 0.7793 0.8883 0.3117; 0.7173 0.3883 0.3117; 0.2874 0.6278 0.2886; 0.2091 0.1277 0.2886; 0.7930 0.5674 0.2470; 0.7035 0.0674 0.2469; 0.3018 0.3230 0.2184; 0.1947 0.8229 0.2184; 0.6874 0.7476 0.1774; 0.8090 0.2476 0.1774", "Sn": "0.0377 0.4722 0.8001; 0.4596 0.9721 0.8001; 0.9926 0.1505 0.7334; 0.5045 0.6505 0.7334; 0.4944 0.3331 0.6660; 0.0027 0.8331 0.6660; 0.5001 0.6654 0.5998; 0.9971 0.1653 0.5998; 0.4980 0.3342 0.5332; 0.9992 0.8341 0.5332; 0.9979 0.1661 0.4668; 0.4991 0.6660 0.4668; 0.9999 0.8350 0.4003; 0.4970 0.3350 0.4003; 0.5025 0.6673 0.3341; 0.9942 0.1673 0.3341; 0.4923 0.3500 0.2666; 0.0042 0.8500 0.2666; 0.5372 0.0284 0.1999; 0.9591 0.5284 0.1999"}}, "run_times": ["a crystal's r²SCAN+rVV10 relaxation in VASP, with steps from PET-MAD, 2 runs (6 to 12 atoms): 398 to 861 s each on 16 vCPUs (AMD EPYC).", "a search of the faces with the learned potential PET-MAD, 2 runs (60 atoms): 100 to 155 s each on 16 vCPUs (AMD EPYC, Intel Xeon).", "a film's r²SCAN+rVV10 relaxation in VASP, with steps from PET-MAD, 5 runs (60 atoms): 959 to 3,694 s each on 32 vCPUs (AMD EPYC, Intel Xeon).", "relaxations with the learned potential PET-MAD, 2 runs (60 atoms): 38 to 45 s each on 8 vCPUs (AMD EPYC, Intel Xeon).", "a film's single points in VASP, in r²SCAN+rVV10, r²SCAN, PBEsol and the LDA, with Bader's charges by critic2 (60 atoms): 3,536 s on 32 vCPUs (Intel Xeon).", "a film's one-shot HSE06 single point in VASP, after one in r²SCAN+rVV10 (60 atoms): 4,413 s on 32 vCPUs (AMD EPYC).", "a crystal's single points in VASP, in r²SCAN+rVV10, r²SCAN, PBEsol and the LDA, with Bader's charges by critic2, 3 runs (6 to 12 atoms): 265 to 864 s each on 16 vCPUs (AMD EPYC, Intel Xeon).", "a crystal's one-shot HSE06 single point in VASP, after one in r²SCAN+rVV10, 3 runs (6 to 12 atoms): 343 to 1,711 s each on 16 vCPUs (AMD EPYC, Intel Xeon)."]}